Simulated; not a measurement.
{"formula": "Au3Zn2", "space_group": "Fdd2", "property": "orbital make-up of the electronic states", "method": {"name": "r²SCAN, with Löwdin's projections of the states", "program": "our DFT code", "known_error": "In our tests on 61 crystals, our DFT code and VASP agreed within 0.05 eV on a centre and 1 point on a share nine times in ten, but another choice of orbitals often changes a share by 10 to 60% of itself, and typically moves a centre by 0.1 eV, or by 0.3 for an early metal's d and 0.7 for a metal's p."}, "notes": ["Our DFT code projects the states on free atoms' orbitals, made orthogonal by Löwdin's method, and our own script averages over energy, so counts and shares are approximate.", "A shell's centre is the mean energy of the middle 80% of its filled states, over all its element's atoms, and its marks are the means around their 10% and 90% points. Its count includes its share of the bonds, so a formally empty shell has one too.", "In our tests against measurement (in arXiv:1505.05245 and arXiv:2007.11150), r²SCAN put the d states of Zn and Cd 1.6 to 3.2 eV too high.", "Energies are from the Fermi level, and states are counted down to −12 eV, or −17 for Zn 3d. A shell may have gaps between its marks, so its centre is a mean and needn't be a level. Weight in a distant band can pull a mark far out, and the centre too.", "Densities of states are of both spins, and are converged to about 5%, except beside narrow peaks and in dips. Those at the Fermi level are averaged over about 0.1 eV, so beside a steep edge they take in its tail.", "These states are calculated without spin–orbit coupling, which would split Au 5d."], "caution": "Some of these results are doubtful; see the notes after them.", "values": {"filled_shells": {"Au 5d": {"electrons_per_atom": 9.8, "centre_eV": -4.86, "lower_mark_eV": -6.9, "upper_mark_eV": -3.1}, "Zn 3d": {"electrons_per_atom": 10.0, "centre_eV": -7.7, "lower_mark_eV": -8.1, "upper_mark_eV": -6.6}}, "states_at_the_fermi_level_per_eV_per_atom": 0.22, "mean_states_per_eV_per_atom_in_ranges_from_the_fermi_level": {"−1.5 to 0 eV": 0.28, "−0.3 to 0 eV": 0.24, "0 to 0.3 eV": 0.2, "0 to 1.5 eV": 0.19}, "shares_at_the_fermi_level_percent": {"Au 5d": 15, "Zn 3d": 1, "the rest": 84}, "states_at_the_fermi_level_per_eV_per_atom_of_its_element": {"Au 5d": 0.054, "Zn 3d": 0.004}}, "structure": {"cell": {"a": 9.549, "b": 13.266, "c": 5.095}, "sites": [["Au", "8a", 0, 0, 0], ["Au", "16b", 0.0491, 0.104, 0.4896], ["Zn", "16b", 0.0307, 0.201, 0.9484]], "relaxed_in": "r²SCAN", "starting_structure": "a calculated one from the Alexandria database"}, "ground_state": {"method": "r²SCAN", "program": "our DFT code", "energy_above_hull_meV_per_atom": 5, "magnetic_order": "none"}, "notes_on_the_results": {"notes": ["Within 1.5 eV of the Fermi level the density of states, per eV and atom and averaged over about 0.1 eV, is highest (0.33) at −0.60 eV. Within 1.5 eV of the Fermi level it is lowest (0.14) at +0.55 eV.", "The rest of the states lies in shells that aren't named, such as most elements' outer s, or in no orbital, as between the atoms. At the Fermi level it is so large that the named shells are a poor description. Most metals' empty p shells aren't projected on, so their neighbours' counts and shares take in part of that weight."]}, "run_times": {"this_property": ["Our DFT code, r²SCAN single point with density of states (10 atoms, 8×8×8 k-mesh, 16×16×16 k-mesh for the density of states): 85 s on 16 vCPUs (AMD EPYC)."]}}